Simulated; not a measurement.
{"formula": "TlOF", "space_group": "Pnma", "property": "spin–orbit splittings at the band edges", "method": {"name": "r²SCAN with spin–orbit coupling", "program": "dft", "known_error": "In our tests on 11 semiconductors with no atom heavier than tellurium, r²SCAN's split-off energies were typically 5% under the measured ones (in Carrier and Wei, arXiv:cond-mat/0403409), while its gaps are usually too narrow, and its spin splittings have had only one test against measurement (Sakano et al., arXiv:1205.3005)."}, "notes": ["The bands, and so the gap, were made self-consistent with spin–orbit coupling, with no atom moved.", "The crystal has an inversion, which with time reversal keeps every level twofold, so no band's spins are split.", "Coordinates of k are in the reciprocal axes of the conventional cell."], "values": {"r²SCAN_gap_without_the_coupling_eV": 0.83, "r²SCAN_gap_with_the_coupling_eV": 0.83, "valence_top_at": "near k = (0, 0.5, 0.17)", "conduction_bottom_at": "Γ", "valence_spin_splitting_meV": 0, "valence_spin_splitting_coefficient_α_eV_Å": 0, "conduction_spin_splitting_meV": 0, "conduction_spin_splitting_coefficient_α_eV_Å": 0}, "structure": {"cell": {"a": 7.149, "b": 4.07, "c": 5.545}, "sites": [["Tl", "4c", 0.1331, 0.25, 0.2082], ["O", "4c", 0.3628, 0.25, 0.4481], ["F", "4c", 0.3996, 0.25, 0.9367]], "relaxed_in": "r²SCAN", "starting_structure": "a calculated one from the Open Quantum Materials Database"}, "ground_state": {"method": "r²SCAN", "program": "dft", "energy_above_hull_meV_per_atom": 0, "magnetic_order": "none"}, "notes_on_the_results": {"notes": ["Without the coupling, neither edge is a threefold level that lies clear of the other bands, so no split-off energy is given.", "The remaining notes are on the crystal's structure and ground state.", "At its size, the gap in r²SCAN is typically 20 to 40% too narrow, by our tests, and can be under half the real one."]}, "run_times": {"this_property": ["r²SCAN+SOC single point with band energies (12 atoms, 90 k-points, with a search for the band edges over many further k-points): 6 s on 16 vCPUs (Intel Xeon)."]}}